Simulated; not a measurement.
{"property": "core-level binding energies and their shifts (XPS)", "surface": "bare Ir(111)", "species": "ZrCp(NMe2)3 ((cyclopentadienyl)tris(dimethylamido)zirconium), after a reaction on the surface. It is split into C9H17N2Zr (bonded to the surface's Ir) and C2H6N (bonded to the surface's Ir). Within the adsorbate 1 Zr–N bond opened.", "structure_from": "r²SCAN+rVV10 in our DFT code relaxed it, after a search with a learned potential. That search was for the whole adsorbate and met this product on the way, so other products may lie lower, and the barrier to it wasn't calculated. In that functional it lies at -3.62 eV from the clean slab and the free adsorbate.", "series": ["Core levels of the products of the adsorption of compounds of Zr on bare Ir(111), changing the ligands", "Core levels of the products of the adsorption of ZrCp(NMe2)3 on the close-packed faces of bare metals, changing the metal"], "slab": "The slab was cut from the bulk crystal, with 4 atomic layers. The lowest 2 are held at the bulk's places. Here its cell has 64 Ir, Zr, 11 C, 23 H and 3 N in all, on 1.02 nm², which makes 0.98 of the added species per nm².", "definition": "A binding energy is the energy that takes one electron out of that atom's core shell, with the other electrons relaxed and the nuclei held, as in the main line of an X-ray photoelectron spectrum (XPS). It counts from the Fermi level. For a shift from a gas, the clean face's work function is added. A shift is this line less the other, so that a positive one is a higher binding energy. Its initial-state part is the change in the depth of the shell's Kohn–Sham level without a hole, and its final-state part is the rest, which is negative where the hole is better screened. Satellites, multiplets and vibrations are left out.", "method": "Plane-wave PAW DFT in VASP 6.6.1, in r²SCAN, RPBE and PBEsol, all on that one structure, with a cutoff of 450 eV, real-space projectors, Gaussian smearing of 0.15 eV, a shifted 3×3 mesh, and the Coulomb kernel cut off across the vacuum. The PAW files are Ir, Zr_sv, C, H and N_GW. Each energy is the difference of two self-consistent total energies, with and without the hole (ΔSCF). The hole is spherical and has no spin, and the rest of the core is frozen. The runs have no spin. The electron goes to the Fermi level. Our own classical correction, for a charge and its mirror image with the calculated dipole, takes out the repulsion of the hole's periodic images. Charges are Bader's, from critic2, and count the hole's own. They're only a rough guide to a shift, since a hole makes its atom's basin swell, and the border between two atoms of one element moves easily. So a species' gain of Bader electrons overstates what the hole draws from the slab, most of all where its atom is bonded to the surface. A bond here is a distance within about 0.4 Å of the sum of two covalent radii.", "scale": "The calculation gives only differences, so each functional is made to match one measured line of each element, which no shift depends on: Zr 3d5/2 at 178.8 eV from the Fermi level in zirconium (as given by the X-Ray Data Booklet); N 1s at 405.52 eV in NH3 gas (as given by Jana and Herbert, 2023); C 1s at 290.84 eV in CH4 gas (as given by Wang and Chong, 2025); Ir 4f7/2 at 60.8 eV from the Fermi level in iridium (as given by the X-Ray Data Booklet).", "known_errors": "Our lab check was on faces of metals, clean and with atoms or small molecules. r²SCAN missed 19 measured shifts of the substrate's own top atoms by 0.07 eV on average, or 20% of their mean size (RPBE by 0.06 eV and PBEsol by 0.06 eV), and by 0.1 at most, and had the right sign in 15 of the 15 of 0.2 eV or more. It missed 34 binding energies by 0.20 eV on average, or 0.05% (RPBE by 0.26 eV and PBEsol by 0.27 eV), and by 0.7 at most. In a change of those from one species or surface to another it missed by 0.29 eV, or 23% of the changes' mean size. That met our own marks. It had no case like this one, with such a species on this sort of substrate, so these values' errors may be larger. A transition metal's own line in a compound is less sure: r²SCAN missed 6 measured shifts of Ti, Cr, Fe and Co between gases by 0.45 eV on average, or 18% (HSE06 by 0.30 eV). The scale of Zr is set in a metallic crystal, and carries over to other materials less well. On such scales r²SCAN's binding energies of gases were off from measurements by -0.1 to +0.1 eV for Sn, -1.2 to -0.3 eV for Ti, -1.1 to -0.3 eV for Cr, +0.3 to +0.4 eV for Fe and +0.2 to +0.9 eV for Co (at most 0.3%), and no other element was tested. A distance between such a line and another element's has that error too, and shifts between like compounds should be surer. On the molecules by which we chose the PAW files, r²SCAN's shifts differed on average from those of all-electron PySCF, whose whole core relaxes, by 0.05 eV for Zr (2%; 4 molecules; 0.05 eV in the final-state part alone), 0.04 eV for N (1%; 8 molecules; 0.02 eV in the final-state part alone) and 0.05 eV for C (1%; 10 molecules; 0.03 eV in the final-state part alone). No all-electron calculation has tested the frozen core of Ir. In tests on Al, Cu or Ru, a line moved by 0.02 eV on average and 0.07 at most with the holes twice as far apart, at the same coverage (6 holes, in PBEsol); by 0.01 eV on average and 0.02 at most with a finer k-mesh (6 holes, in PBEsol); by 0.04 eV on average and 0.14 at most with a cutoff of 600 eV and exact projectors (6 holes, in r²SCAN). At the top of a tall species the holes' distance moved one by 0.11 eV. No thicker slab of a metal was tested. No shift of a surface species from a free molecule was checked against measurements, and such a one also has the error of the face's vacuum level. The lines are for this coverage, and include the field of the species in the other cells. In three PBEsol tests outside metals, a quarter of the coverage moved a line by 0.14 to 0.37 eV, or 14 to 27% of the species' change to the vacuum level. A line also depends on its structure: bonds 0.02 Å shorter moved one molecule's Hf 4f by 0.22 eV.", "substrate": {"about": "Its own lines are of a hole in a supercell of 64 atoms of the bulk crystal, at the slab's calculated lattice. The scales' crystals have lattices of their own, so even a pure metal's line can differ a little from the one that sets its scale.", "binding_energy_eV": {"Ir 4f7/2": {"r²SCAN": 60.81, "RPBE": 60.81, "PBEsol": 60.81}}, "clean_face's_work_function_eV": {"r²SCAN": 5.56, "RPBE": 5.35, "PBEsol": 5.64}, "work_function_with_the_species_in_r²SCAN_eV": 3.47}, "lines": [{"line": "Zr 3d5/2", "atom": "Zr1", "which_is": "Zr in C9H17N2Zr, bonded to 2 N and 5 C, and to 3 Ir of the surface", "atoms_like_it_with_itself": 1, "bond_lengths_ang": {"N": [2.17, 2.19], "C": [2.54, 2.56, 2.58, 2.61, 2.61], "surface Ir": [2.7, 2.86, 2.88]}, "height_over_the_clean_face's_outermost_heavy_atom_ang": 2.4, "binding_energy_eV": {"r²SCAN": 180.08, "RPBE": 179.96, "PBEsol": 179.9}, "shifts": [{"from": "free ZrCp(NMe2)3's Zr bonded to 3 N and 5 C", "eV": {"r²SCAN": 0.18, "RPBE": 0.06, "PBEsol": 0.35}, "initial-state_part_in_r²SCAN_eV": 2.65, "final-state_part_in_r²SCAN_eV": -2.47}], "in_r²SCAN": {"bader_charge_without_and_with_the_hole_e": [2.05, 1.74], "species'_gain_of_bader_electrons_with_the_hole": 1.1, "correction_for_the_hole's_images_already_included_eV": 0.0}}, {"line": "N 1s", "atom": "N2", "which_is": "N in C2H6N, bonded to 2 C, and to Ir of the surface", "atoms_like_it_with_itself": 1, "bond_lengths_ang": {"C": [1.43, 1.44], "surface Ir": [1.97]}, "height_over_the_clean_face's_outermost_heavy_atom_ang": 2.1, "binding_energy_eV": {"r²SCAN": 397.52, "RPBE": 397.6, "PBEsol": 397.79}, "shifts": [{"from": "free ZrCp(NMe2)3's N bonded to 2 C and Zr (the mean of 3 such atoms, at 402.79 eV in r²SCAN, which lie from 402.59 to 402.92)", "eV": {"r²SCAN": 0.29, "RPBE": 0.21, "PBEsol": 0.44}, "initial-state_part_in_r²SCAN_eV": 3.23, "final-state_part_in_r²SCAN_eV": -2.94}], "in_r²SCAN": {"bader_charge_without_and_with_the_hole_e": [-1.09, -1.13], "species'_gain_of_bader_electrons_with_the_hole": 0.78, "correction_for_the_hole's_images_already_included_eV": 0.0}}, {"line": "C 1s", "atom": "C3", "which_is": "C in C2H6N, bonded to 3 H and N", "atoms_like_it_with_itself": 2, "bond_lengths_ang": {"H": [1.09, 1.1, 1.11], "N": [1.44]}, "height_over_the_clean_face's_outermost_heavy_atom_ang": 2.9, "binding_energy_eV": {"r²SCAN": 285.07, "RPBE": 285.06, "PBEsol": 285.04}, "shifts": [{"from": "free ZrCp(NMe2)3's C bonded to 3 H and N", "eV": {"r²SCAN": -0.18, "RPBE": -0.32, "PBEsol": -0.11}, "initial-state_part_in_r²SCAN_eV": 2.11, "final-state_part_in_r²SCAN_eV": -2.29}], "in_r²SCAN": {"bader_charge_without_and_with_the_hole_e": [0.39, -0.75], "species'_gain_of_bader_electrons_with_the_hole": 0.67, "range_of_the_like_atoms'_initial-state_shifts_from_this_one_eV": [0.0, 0.16], "correction_for_the_hole's_images_already_included_eV": -0.01}}, {"line": "N 1s", "atom": "N4", "which_is": "N in C9H17N2Zr, bonded to 2 C and Zr, and to Ir of the surface", "atoms_like_it_with_itself": 2, "bond_lengths_ang": {"C": [1.47, 1.47], "Zr": [2.19], "surface Ir": [2.18]}, "height_over_the_clean_face's_outermost_heavy_atom_ang": 2.3, "binding_energy_eV": {"r²SCAN": 398.64, "RPBE": 398.67, "PBEsol": 398.82}, "shifts": [{"from": "free ZrCp(NMe2)3's N bonded to 2 C and Zr (the mean of 3 such atoms, at 402.79 eV in r²SCAN, which lie from 402.59 to 402.92)", "eV": {"r²SCAN": 1.41, "RPBE": 1.28, "PBEsol": 1.48}, "initial-state_part_in_r²SCAN_eV": 3.71, "final-state_part_in_r²SCAN_eV": -2.3}], "in_r²SCAN": {"bader_charge_without_and_with_the_hole_e": [-1.17, -1.17], "species'_gain_of_bader_electrons_with_the_hole": 0.72, "correction_for_the_hole's_images_already_included_eV": -0.01}}, {"line": "C 1s", "atom": "C5", "which_is": "C in C9H17N2Zr, bonded to H, 2 C and Zr", "atoms_like_it_with_itself": 5, "bond_lengths_ang": {"H": [1.08], "C": [1.41, 1.41], "Zr": [2.58]}, "height_over_the_clean_face's_outermost_heavy_atom_ang": 4.5, "doubt": "The hole draws much of an electron from the slab, although it lies over 4 Å above the surface. That state may be weak in a spectrum, whose main line would then lie higher.", "binding_energy_eV": {"r²SCAN": 284.67, "RPBE": 284.63, "PBEsol": 284.7}, "shifts": [{"from": "free ZrCp(NMe2)3's C bonded to H, 2 C and Zr", "eV": {"r²SCAN": 0.39, "RPBE": 0.25, "PBEsol": 0.45}, "initial-state_part_in_r²SCAN_eV": 2.06, "final-state_part_in_r²SCAN_eV": -1.67}], "in_r²SCAN": {"bader_charge_without_and_with_the_hole_e": [-0.18, -1.31], "species'_gain_of_bader_electrons_with_the_hole": 0.81, "range_of_the_like_atoms'_initial-state_shifts_from_this_one_eV": [-0.12, 0.14], "correction_for_the_hole's_images_already_included_eV": -0.07}}, {"line": "C 1s", "atom": "C6", "which_is": "C in C9H17N2Zr, bonded to 3 H and N", "atoms_like_it_with_itself": 4, "bond_lengths_ang": {"H": [1.09, 1.1, 1.11], "N": [1.47]}, "height_over_the_clean_face's_outermost_heavy_atom_ang": 2.8, "binding_energy_eV": {"r²SCAN": 285.19, "RPBE": 285.17, "PBEsol": 285.12}, "shifts": [{"from": "free ZrCp(NMe2)3's C bonded to 3 H and N", "eV": {"r²SCAN": -0.06, "RPBE": -0.21, "PBEsol": -0.04}, "initial-state_part_in_r²SCAN_eV": 2.3, "final-state_part_in_r²SCAN_eV": -2.36}], "in_r²SCAN": {"bader_charge_without_and_with_the_hole_e": [0.3, -0.81], "species'_gain_of_bader_electrons_with_the_hole": 0.62, "range_of_the_like_atoms'_initial-state_shifts_from_this_one_eV": [-0.01, 0.05], "correction_for_the_hole's_images_already_included_eV": -0.01}}, {"line": "Ir 4f7/2", "atom": "Ir7", "which_is": "surface Ir bonded to 9 Ir, and to N and Zr of the species", "atoms_like_it_with_itself": 2, "bond_lengths_ang": {"Ir": "2.68 to 2.84", "species N": [2.18], "species Zr": [2.88]}, "height_over_the_clean_face's_outermost_heavy_atom_ang": 0.2, "binding_energy_eV": {"r²SCAN": 60.68, "RPBE": 60.66, "PBEsol": 60.67}, "shifts": [{"from": "the substrate's own line", "eV": {"r²SCAN": -0.13, "RPBE": -0.14, "PBEsol": -0.14}, "initial-state_part_in_r²SCAN_eV": -0.25, "final-state_part_in_r²SCAN_eV": 0.12}], "in_r²SCAN": {"bader_charge_without_and_with_the_hole_e": [-0.01, -0.15], "correction_for_the_hole's_images_already_included_eV": 0.0}}, {"line": "Ir 4f7/2", "atom": "Ir8", "which_is": "surface Ir bonded to 9 Ir, and to N of the species", "atoms_like_it_with_itself": 1, "bond_lengths_ang": {"Ir": "2.70 to 2.82", "species N": [1.97]}, "height_over_the_clean_face's_outermost_heavy_atom_ang": 0.2, "binding_energy_eV": {"r²SCAN": 60.92, "RPBE": 60.91, "PBEsol": 60.91}, "shifts": [{"from": "the substrate's own line", "eV": {"r²SCAN": 0.11, "RPBE": 0.1, "PBEsol": 0.11}, "initial-state_part_in_r²SCAN_eV": 0.03, "final-state_part_in_r²SCAN_eV": 0.08}], "in_r²SCAN": {"bader_charge_without_and_with_the_hole_e": [0.22, 0.05], "correction_for_the_hole's_images_already_included_eV": 0.0}}, {"line": "Ir 4f7/2", "atom": "Ir9", "which_is": "surface Ir bonded to 9 Ir, and to Zr of the species", "atoms_like_it_with_itself": 1, "bond_lengths_ang": {"Ir": "2.66 to 2.84", "species Zr": [2.7]}, "height_over_the_clean_face's_outermost_heavy_atom_ang": 0.1, "binding_energy_eV": {"r²SCAN": 60.36, "RPBE": 60.36, "PBEsol": 60.37}, "shifts": [{"from": "the substrate's own line", "eV": {"r²SCAN": -0.44, "RPBE": -0.44, "PBEsol": -0.44}, "initial-state_part_in_r²SCAN_eV": -0.54, "final-state_part_in_r²SCAN_eV": 0.1}], "in_r²SCAN": {"bader_charge_without_and_with_the_hole_e": [-0.39, -0.51], "correction_for_the_hole's_images_already_included_eV": 0.0}}], "agreement_of_the_functionals": {"shifts_whose_sign_they_agree_on": 6, "shifts_whose_sign_they_disagree_on": 0, "other_shifts_within_0.1_eV_of_zero_in_one_or_more": 3, "their_mean_span": "0.15 eV, or 42% of the shifts' mean size"}, "clean_face's_top_atoms'_binding_energies_in_r²SCAN_eV": ["Ir bonded to 9 Ir, 0.0 Å deep: 60.34", "Ir bonded to 12 Ir, 2.2 Å deep: 60.96"], "structure": {"about": "In Å, with z along the outward normal. The atoms with lines are numbered, and the rest of the species and the slab's nearest atoms follow.", "cell_ang": [[10.844, 0.0, 0.0], [-5.422, 9.391, 0.0], [0.0, 0.0, 23.0]], "atoms": ["Zr1 0.00 0.00 0.00", "N2 2.77 -3.34 -0.33", "C3 1.84 -4.12 0.43", "N4 -1.98 -0.92 -0.09", "C5 0.42 -1.51 2.05", "C6 -2.08 -2.31 0.38", "Ir7 -1.67 -0.70 -2.24", "Ir8 2.49 -3.04 -2.26", "Ir9 1.17 -0.68 -2.33", "C -0.29 -0.41 2.56", "C 0.53 0.73 2.45", "C 1.75 0.34 1.84", "C 1.68 -1.05 1.60", "H 0.08 -2.53 2.02", "H -1.28 -0.43 2.99", "H 0.26 1.73 2.77", "H 2.58 0.98 1.60", "H 2.44 -1.64 1.13", "C -3.16 -0.24 0.45", "H -2.21 -2.32 1.47", "H -2.96 -2.80 -0.08", "H -1.21 -2.89 0.09", "H -3.13 -0.25 1.54", "H -4.08 -0.76 0.12", "H -3.24 0.78 0.08", "C 4.01 -2.96 0.28", "H 1.71 -5.13 -0.01", "H 2.15 -4.21 1.47", "H 0.84 -3.67 0.38", "H 4.07 -3.32 1.32", "H 4.88 -3.37 -0.29", "H 4.17 -1.87 0.26", "C -1.31 2.82 0.44", "N -0.13 2.17 -0.12", "C 1.02 2.97 0.29", "H -1.39 3.84 0.03", "H -1.23 2.89 1.53", "H -2.22 2.30 0.17", "H 1.97 2.50 0.01", "H 0.99 3.97 -0.20", "H 1.00 3.15 1.38", "Ir -0.23 1.75 -2.25", "Ir 5.21 -3.03 -2.48", "Ir -4.29 -5.34 -2.49", "Ir -2.96 -3.03 -2.49", "Ir 3.84 -5.36 -2.50", "Ir 1.10 -5.38 -2.47", "Ir -4.34 -0.67 -2.47", "Ir 2.51 1.68 -2.46", "Ir 3.82 -0.65 -2.45", "Ir -0.23 0.11 -4.52", "Ir -2.98 1.70 -2.46", "Ir -0.24 -3.04 -2.45", "Ir 1.13 -2.23 -4.59", "Ir 2.46 0.11 -4.63", "Ir -2.92 0.11 -4.61", "Ir 2.48 -4.55 -4.60", "Ir -1.57 -2.21 -4.61", "Ir 3.82 -2.23 -4.61", "Ir -1.59 -5.37 -2.46"]}, "run_times": ["the ground state of a slab in VASP, in PBEsol and then RPBE and then r²SCAN (102 atoms): 2,429 s on 16 vCPUs (Intel Xeon).", "a core hole of a slab in VASP, in PBEsol and then RPBE and then r²SCAN, 9 runs (102 atoms): 1,952 to 4,214 s each on 16 vCPUs (AMD EPYC, Intel Xeon)."]}